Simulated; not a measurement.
{"formula": "Cu2HgGeSe2S2", "space_group": "Fmm2", "property": "quasiparticle band gap", "method": {"name": "G₀W₀ from HSE06 with the DFT code's correction for the incomplete basis, without phonons or spin–orbit coupling, but for the values that name the coupling", "program": "The DFT code, with the basis correction from", "known_error": "In our tests on 40 compounds of Cu, G₀W₀ from HSE06 with the basis correction and the self-energy's diagonal alone missed 27 measured band gaps by 0.2 eV on average (by 5% in the median) and by 0.9 at worst, and was too wide in 20 and too narrow in 7. It lay from 0.15 eV above to 0.96 eV above the 13 measured optical gaps, which excitons can lower, and differed from them by 14% in the median. Spin–orbit coupling was included in 1 of those tests."}, "notes": ["For the gap with spin–orbit coupling, each band edge is moved as the coupling moves it in r²SCAN.", "Coordinates of k are in the reciprocal axes of the conventional cell."], "structure": {"cell": {"a": 7.966, "b": 8.006, "c": 10.794}, "sites": [["Cu", "8b", 0.25, 0.25, 0], ["Hg", "4a", 0, 0, 0.2334], ["Ge", "4a", 0, 0, 0.7306], ["Se", "8c", 0, 0.2288, 0.8725], ["S", "8d", 0.2246, 0, 0.6008]], "relaxed_in": "r²SCAN", "starting_structure": "a calculated one from the Open Quantum Materials Database"}, "values": {"band_gap_eV": 1.05, "gap_type": "direct", "valence_top_at": "Γ", "conduction_bottom_at": "Γ", "least_direct_gap_eV": 1.05, "numerical_error_eV": 0.25, "quasiparticle_weight_at_valence_top": 0.74, "quasiparticle_weight_at_conduction_bottom": 0.79, "gap_between_the_same_states_in_HSE06_eV": 0.85, "gap_between_the_same_states_with_bare_exchange_eV": 6.9, "band_gap_with_spin_orbit_eV": 1.02, "gap_type_with_spin_orbit": "indirect, but nearly direct", "valence_top_with_spin_orbit_at": "near k = (0.04, 0, 0)", "least_direct_gap_with_spin_orbit_eV": 1.04}, "ground_state": {"method": "r²SCAN", "program": "dft", "energy_above_hull_meV_per_atom": 23, "band_gap_eV": 0.22, "band_gap_with_spin_orbit_eV": 0.19, "magnetic_order": "none"}, "notes_on_the_results": {"notes": ["On 96 k-points, with the screening and the empty bands cut off at 100 eV, G₀W₀'s gap is an unconverged 0.74 eV between the final edge states. Extrapolating the mesh, from 32 and 96 points, changes that by +0.03 eV. The DFT code's own correction for the incomplete basis, taken from two further runs on that finer mesh, one without it and one with it and with the program's own choice of bands and screening cutoff, changes it by +0.27 eV. The numerical error is about ±0.25 eV, mostly from the basis. The basis's share of that error isn't measured for this crystal, but is taken as 40% of the correction, and at least 0.25 eV.", "The compact d levels of Cu converge very slowly with the basis in GW, so where they form a band edge, the gap rests on the DFT code's correction for that basis, and may be off by a few tenths of an eV.", "With the coupling, r²SCAN's least direct gap is 0.20 eV. Its bands are taken not to be inverted, since the states on the gap's two sides don't exchange their weights on the elements.", "As is usual, this G₀W₀ takes only the self-energy's diagonal, and linearises the quasiparticle equation. The weights Z are from the runs without the basis correction.", "The DFT code gives the quasiparticle levels and their correction for the basis, and our own scripts extrapolate them in k-points and interpolate them onto a denser mesh of k-points."]}, "run_times": {"this_property": ["G₀W₀@HSE06 quasiparticle energies with their ground state (8 atoms, 32 k-points, 449 bands, 100 eV screening cutoff): 27 s on 16 vCPUs (AMD EPYC).", "G₀W₀@HSE06 quasiparticle energies with their ground state (8 atoms, 96 k-points, 449 bands, 100 eV screening cutoff): 42 s on 60 vCPUs (Intel Xeon).", "r²SCAN single point with band energies, 3 runs (8 atoms): from 10 s (96 k-points, bands at 8 k-points) to 12 s (128 k-points, bands at 3 k-points) on 4 vCPUs (AMD EPYC), summing to 34 s.", "G₀W₀@HSE06 quasiparticle energies without the basis correction, with their ground state (8 atoms, 96 k-points, 449 bands, 100 eV screening cutoff): 5.3 min on 4 vCPUs (Intel Xeon).", "G₀W₀@HSE06 quasiparticle energies with the basis correction, with their ground state (8 atoms, 96 k-points, 295 bands, 100 eV screening cutoff): 4.2 min on 4 vCPUs (Intel Xeon).", "r²SCAN+SOC single point with band energies, 2 runs (8 atoms, 96 k-points): 10 s (bands at 8 k-points) and 21 s (with a search for the band edges over many further k-points) on 16 vCPUs (AMD EPYC).", "Together these used 98 vCPU-minutes."]}}